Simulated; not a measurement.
{"formula": "Sc4PS3", "space_group": "Pm-3m", "property": "optical response and colour of a metal", "method": {"name": "r²SCAN", "program": "dft", "known_error": "In our tests on 21 metals, its reflectance near 633 nm missed the measured one by 4 percentage points in the median, but by 19 to 28 in copper, TiN and AuAl₂, and in an earlier test by 38 in VN."}, "notes": ["The spectrum is that of independent particles, without local fields or spin–orbit coupling. The free electrons' damping isn't calculated, but taken as 0.1 eV. The transitions between bands are smeared by 0.1 eV, and their lifetimes, which would smooth peaks and dips, are left out.", "A reflectance is a flat surface's at normal incidence, and the colour is that of its mirror reflection in daylight. They and ε are means over polarisations. The film is free-standing and has that mean ε, and the sunlight is AM1.5G. The sphere is far smaller than the wavelength, and a value for a range is a mean over photon energy. The dip is the lowest clear local minimum from 390 to 750 nm, and its place is only rough.", "The lowest plasmon is taken as the first energy at which ε₁ rises through zero with an ε₂ under 2, or under 5 if that zero is sharp. The strongest peak of energy loss can lie far higher. Over 8 eV ε₁ often grazes zero, so the plasmon can be many eV wide, and another zero could have counted. Its energy hasn't been tested against measurement."], "structure": {"cell": {"a": 5.234}, "sites": [["Sc", "1a", 0, 0, 0], ["Sc", "3c", 0, 0.5, 0.5], ["P", "1b", 0.5, 0.5, 0.5], ["S", "3d", 0.5, 0, 0]], "relaxed_in": "r²SCAN", "starting_structure": "a calculated one from the Alexandria database"}, "values": {"unscreened_plasma_energy_of_free_electrons_eV": 5.58, "lowest_plasmon_eV": 19.07, "interband_onset_eV": null, "reflectance_percent": {"450 nm": 19, "550 nm": 15, "633 nm": 38, "650 nm": 49}, "permittivity_at_633_nm": {"ε1": -1.2, "ε2": 2.0}, "dip_in_reflectance": {"wavelength_nm": 530, "reflectance_percent": 14}, "interband_ε2": {"0.5 eV": 13, "0.75 eV": 3.1, "1 eV": 2.0, "1.25 eV": 1.7, "1.5 eV": 1.7, "2 eV": 1.7, "3 eV": 3.7, "5 eV": 7.2}, "plasmonic_quality_−ε1/ε2_at_633_nm": 0.62, "colour_CIELAB": {"L*": 51, "a*": 23, "b*": 1, "C*": 23}, "sunlight_absorbed_by_an_opaque_piece_percent": 41, "daylight_through_a_10_nm_film_percent": 76, "absorption_of_a_small_sphere_in_water_um2_per_um3": {"400 to 700 nm": 29, "700 to 1350 nm": 15}, "mean_interband_ε2_from_800_to_2500_nm": 3.0}, "ground_state": {"method": "r²SCAN", "program": "dft", "energy_above_hull_meV_per_atom": 5, "magnetic_order": "none"}, "notes_on_the_results": {"notes": ["The mean ε₁ first rises through zero at 2.08 eV, but with an ε₂ of 2.3 that is too damped to count as a plasmon. With such a loss a zero counts only if its width is under a fifth of its energy, and this one's width is 0.55 eV. The lowest zero that is sharp, or has little loss, is the plasmon at 19.07 eV.", "Up to 8 eV, the mean ε₂ of the transitions between bands has a local peak of 8.3 at 5.3 eV. It is already over 1 at 0.3 eV, the lowest energy that is looked at, so no onset is given. A clear window, in which it stays under 1 just above the plasmon, is looked for only where the plasmon lies under 5 eV.", "Between 0.5 and 5 eV, a small sphere of it in water absorbs with its most prominent peak at 1.80 eV, where its cross-section for each volume is 106 μm² per μm³ and ε is −3.5 + 1.8i. The sphere's plasmon needs ε₁ near −3.5 and a small ε₂."]}, "run_times": {"this_property": ["r²SCAN single point with independent-particle optics (8 atoms, 500 k-points, 101 bands, k·p interpolation between the k-points): 37 s on 4 vCPUs (AMD EPYC)."]}}